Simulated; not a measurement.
{"formula": "AlI2Cl", "space_group": "Cm", "property": "orbital make-up of the electronic states", "method": {"name": "r²SCAN+rVV10, with Löwdin's projections of the states", "program": "our DFT code", "known_error": "In our tests on 61 crystals, our DFT code and VASP agreed within 0.05 eV on a centre and 1 point on a share nine times in ten, but another choice of orbitals often changes a share by 10 to 60% of itself, and typically moves a centre by 0.1 eV, or by 0.3 for an early metal's d and 0.7 for a metal's p."}, "notes": ["Our DFT code projects the states on free atoms' orbitals, made orthogonal by Löwdin's method, and our own script averages over energy, so counts and shares are approximate.", "A shell's centre is the mean energy of the middle 80% of its filled states, over all its element's atoms, and its marks are the means around their 10% and 90% points. Its count includes its share of the bonds, so a formally empty shell has one too.", "Energies are from the valence-band top, and states are counted down to −17 eV. A shell may have gaps between its marks, so its centre is a mean and needn't be a level. Weight in a distant band can pull a mark far out, and the centre too.", "The shares of the highest filled and the lowest empty state are means over any states that are degenerate with them. Those within 0.3 eV can differ, since a flatter band nearby can outweigh that state.", "These states are calculated without spin–orbit coupling, which would split I 5p.", "The remaining notes are on the crystal's structure and ground state.", "The gap of a halide in r²SCAN+rVV10 is typically 25 to 35% too narrow, by our tests."], "caution": "Some of these results are doubtful; see the notes after them.", "structure": {"cell": {"a": 13.761, "b": 4.05, "c": 5.896, "beta": 116.76}, "sites": [["Al", "2a", 0, 0, 0], ["I", "2a", 0.1726, 0, 0.967], ["I", "2a", 0.5007, 0, 0.2931], ["Cl", "2a", 0.853, 0, 0.6642]], "relaxed_in": "r²SCAN+rVV10", "starting_structure": "a calculated one from the Alexandria database"}, "values": {"filled_shells": {"Al 3p": {"electrons_per_atom": 1.6, "centre_eV": null, "lower_mark_eV": null, "upper_mark_eV": -2.3}, "I 5p": {"electrons_per_atom": 5.2, "centre_eV": -2.11, "lower_mark_eV": -4.3, "upper_mark_eV": -0.7}, "Cl 3p": {"electrons_per_atom": 5.5, "centre_eV": -2.9, "lower_mark_eV": -4.8, "upper_mark_eV": -1.9}}, "shares_within_0.3_eV_of_the_valence_band_top_percent": {"I 5p": 96, "Al 3p": 2, "Cl 3p": 1, "the rest": 1}, "shares_within_0.3_eV_of_the_conduction_band_bottom_percent": {"Al 3p": 28, "I 5p": 17, "Cl 3p": 3, "the rest": 52}, "shares_of_the_highest_filled_state_percent": {"I 5p": 97, "Al 3p": 1, "Cl 3p": 1, "the rest": 1}, "shares_of_the_lowest_empty_state_percent": {"Al 3p": 27, "I 5p": 16, "Cl 3p": 2, "the rest": 55}}, "ground_state": {"method": "r²SCAN+rVV10", "program": "our DFT code", "energy_above_hull_meV_per_atom": 55, "magnetic_order": "none"}, "notes_on_the_results": {"notes": ["Part of Al 3p lies far down, among the s bands, which pull its lower mark down to −14.2 eV, and can pull its centre too, which comes out at −6.29 eV, so neither is given as a value.", "The rest of the states lies in shells that aren't named, such as most elements' outer s, or in no orbital, as between the atoms. At the conduction-band bottom it is so large that the named shells are a poor description."]}, "run_times": {"this_property": ["Our DFT code, r²SCAN+rVV10 single point with density of states (4 atoms, 245 k-points, 2,475-point k-mesh for the density of states): 33 s on 16 vCPUs (Intel Xeon)."]}}